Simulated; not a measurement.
{"formula": "Sc5Ge3", "space_group": "P6_3/mcm", "property": "relaxed structure and ground state", "method": {"name": "PBEsol", "program": "dft", "in_general": "The crystal is relaxed with density functional theory in a plane-wave PAW code, using PBEsol, a GGA functional, with spin. DFT starts from a learned potential's guess (PET-MAD or PET-OMat) where that lies near the starting structure, and from the starting structure too where the guess goes far. A few collinear magnetic orders are tried wherever a moment survives, and the relaxation keeps the starting symmetry unless such an order lowers it. All this is at 0 K, for perfectly ordered crystals, without zero-point energy, spin–orbit coupling, a Hubbard U or long-range dispersion forces."}, "values": {"volume_Å3_per_atom": 19.55, "density_g_per_cm3": 4.7, "formation_energy_eV_per_atom": -0.904, "band_gap_eV": 0.0, "magnetic_order": "none"}, "structure": {"cell": {"a": 7.877, "c": 5.82}, "sites": [["Sc", "4d", "1/3", "2/3", 0], ["Sc", "6g", 0.2406, 0, 0.25], ["Ge", "6g", 0.6058, 0, 0.25]], "relaxed_in": "PBEsol", "starting_structure": "a calculated one from the Materials Project", "before_relaxation": {"space_group": "P6_3/mcm", "cell": {"a": 7.943, "c": 5.912}, "sites": [["Sc", "4d", "1/3", "2/3", 0], ["Sc", "6g", 0.2408, 0, 0.25], ["Ge", "6g", 0.6067, 0, 0.25]]}}, "notes_on_the_results": {"notes": ["Relaxed Sc₅Ge₃: space group P6_3/mcm, 16 atoms in the primitive cell, 19.55 Å³ per atom, 4.70 g/cm³", "Neighbours: Sc1 has 6 Ge at 2.83 Å and 8 Sc (2 at 2.91 and 6 at 3.39 Å). Sc2 has 5 Ge (2 at 2.71, 1 at 2.88 and 2 at 3.15 Å) and 10 Sc (2 at 3.28, 4 at 3.39 and 4 at 3.47 Å). Ge has 9 Sc at 2.71 to 3.15 Å. The shortest Ge–Ge distance is 3.35 Å.", "Formation energy: −0.904 eV per atom, from hcp Sc (space group P6_3/mmc) and Ge (space group Fd-3m).", "Magnetism: no moments. No lower state came from starting with parallel spins.", "Band gap (PBEsol): none, so it is a metal. The density of states at the Fermi level, averaged over about 0.1 eV, is 0.59 per eV per atom."]}, "run_times": {"this_calculation": ["PBEsol single point, 5 runs (16 atoms): from 21 s (150 k-points, light settings) to 49 s (150 k-points, spin-polarised, light settings) on 4 vCPUs (Intel Xeon), summing to 3.2 min.", "PBEsol relaxation (16 atoms, 175 k-points, 5 steps): 10 s on 16 vCPUs (Intel Xeon).", "PBEsol single point with band energies (16 atoms, 175 k-points, bands at 92 k-points): 9 s on 16 vCPUs (AMD EPYC).", "Together these used 18 vCPU-minutes."]}}